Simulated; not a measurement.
{"step": "Ir(C2H5)(CO)3* + H* → Ir(CO)3* + C2H6*", "face": "Ir(111)", "about": "Part of a network of reactions for the thermal atomic layer deposition of Ir on itself. The slab was cut from the crystal at rev-vdW-DF2's lattice (a = 3.859 Å), and is 11.1 Å thick, with its lowest 67% of atoms held. In rev-vdW-DF2's tests of this slab with Cl, CO and an adatom, a finer k-mesh than the energies' moved an energy of adsorption by up to 0.02 eV (1.0%), a wider cell (where the site was the same) by 0.05 eV (2.3%), and more held layers by 0.06 eV (2.9%), where the percentages are of those energies' mean size.", "method": "Plane-wave PAW DFT in our DFT code. rev-vdW-DF2 made the structures and vibrations, from starts that learned potentials proposed, and r²SCAN+rVV10, optB88-vdW and RPBE are single points on those structures. optB88-vdW is close kin to rev-vdW-DF2, so their agreement shows little, and RPBE has no dispersion, so it binds large fragments too weakly. A star marks what is adsorbed. Each fragment is alone in its cell on a clean face, where a film that grows is crowded and rough. Energies are electronic, with no zero-point energy unless they say so. The slab is Ir96, with its lowest 64 atoms held, in a cell of 1.03 nm² by 30 Å, with a dipole correction. Its k-mesh is 2×2 shifted for structures and 3×3 shifted for energies, which are extrapolated from a Gaussian smearing of 0.2 eV. Each energy had a search for lower electronic states. rev-vdW-DF2's also tested for a magnet, and the other methods have spin only where it found one. Wavenumbers are with the slab held still, so by the reduced mass the stretch of a bond to one of its atoms is too low, by up to about half where that atom is much the lighter. Reactants and products are each at their lowest found, and apart, from runs that aren't among those timed here. Atoms count as bonded within 1.22 times the sum of their covalent radii plus 0.1 Å, and hollows of different stacking aren't told apart.", "search": "The learned potential PET-MAD began 36 scans and 80 guesses with the bonds half made, and refined the lowest, which it also tried at 24 other places. Another learned potential climbed from 32 copies of the lowest tops. A second search began from a low pose of Ir(C2H5)(CO)3* that DFT had relaxed. DFT tried 2 of the lowest paths, and a lower one may exist. Moves between sites and conformers are taken to be faster than the step. One calculator jumped between all these structures, which is the likely cause of any warning on its trajectory's energy.", "known_errors": ["Against 15 barriers of small molecules on Ru, Rh, Ir and NiAl, derived from measurements (three are those of functionals that match molecular beams, one of them RPBE), the mean absolute error was 0.41 eV (46% of the mean size) in rev-vdW-DF2, 0.50 (55%) in r²SCAN+rVV10, 0.35 (39%) in optB88-vdW and 0.16 (18%) in RPBE. On average rev-vdW-DF2 put the 7 from the gas 0.56 eV (77%) too low, the 5 splittings on the surface 0.29 eV (31%) too low and the 3 recombinations 0.28 eV (22%) too high. In rev-vdW-DF2, 29 differences between them of over 0.2 eV (0.87 on average) were 58% off, and 86% had the right sign. So rev-vdW-DF2 missed our pass mark (0.2 eV and 25%, with differences under 50% off and 85% right in sign). RPBE met it. Trends between faces are barely tested. No measured case had a halogen, a precursor or a large ligand, or was on Mo or a silicide.", "In all 26 whole reactions that were checked against tabulated enthalpies (of metal halides, carbonyls and RuO₄), all four methods put the way from the gaseous precursor to the film too far uphill, by a mean 1.6 to 1.9 eV a molecule (47% to 57% of the mean size). Their spread doesn't show this error, and how it's shared among the steps is unknown.", "A random 162 steps were searched again on PET-MAD alone, about three times as hard and from another seed. In rev-vdW-DF2 its top was over 0.1 eV lower (about 14% of a typical barrier) in 24, and that much higher in 11. Only 10 of the lower ones were converged saddles that lead to the products, and those were at most 0.5 eV lower.", "As a test of the program alone, VASP made r²SCAN+rVV10 single points on the same structures for 1099 steps of smaller fragments without spin. Its barriers differed from our DFT code's by a mean 0.004 eV (0.6% of their mean size), and by at most 0.03."], "outcome": "On the lowest proposed path DFT couldn't converge this step's saddle, so the barrier is only an estimate, which may be too high or too low. The top is no stationary point: DFT relaxed it with its reacting coordinates held where PET-MAD's path was highest, and with springs on any other bond within the adsorbate that was about to part. ", "reaction_energy_eV": {"rev-vdW-DF2": 0.17, "r²SCAN+rVV10": 0.39, "optB88-vdW": -0.03, "RPBE": -0.54, "range": "0.93 eV, 329% of their mean size (0.42 eV without RPBE)", "signs": "differ, but only by RPBE's"}, "in_rev-vdW-DF2": {"apart": {"Ir(C2H5)(CO)3*": "Ir to 3 Ir; C to 1 Ir (×2); C to 3 Ir", "H*": "H to 1 Ir", "Ir(CO)3*": "Ir to 3 Ir; C to 1 Ir", "C2H6*": "no bond to the slab"}, "at_the_top": {"bonds_to_the_slab_Å": {"Ir1–Ir(s)": [2.7, 2.72, 2.92], "C11–Ir(s)": [1.99], "C13–Ir(s)": [1.98], "H15–Ir(s)": [1.95]}, "own_bonds_Å": {"Ir1–C2": 2.35, "C2–C5": 1.51, "Ir1–C9": 1.89, "C9–O10": 1.15, "Ir1–C11": 2.1, "C11–O12": 1.18, "Ir1–C13": 2.09, "C13–O14": 1.19, "Ir1–H15": 1.77}, "bader_charge_e": -0.11, "bader_charges_e": {"Ir1": 0.46, "C2": -0.15, "C5": 0.03, "C9": 0.98, "O10": -1.08, "C11": 0.85, "O12": -1.08, "C13": 0.8, "O14": -1.09}, "work_function_eV": {"clean": 5.75, "with_it": 5.48}, "d_band_centre_of_the_bonded_atoms_when_clean_eV": -2.13, "largest_move_of_a_slab_atom_Å": 0.23, "wavenumbers_cm-1": "906i 35 43 58 61 78 81 90 100 125 173 219 228 232 254 355 383 393 418 437 462 476 490 514 560 617 724 945 971 1039 1164 1204 1366 1399 1425 1435 1582 1757 1802 2020 2885 2922 2980 3013 3026"}}, "doubts": ["Some of these results are doubtful; see the notes after them."], "notes_on_the_results": {"doubts": ["Ir(C2H5)(CO)3* has a ligand that touches its Ir only by another atom than the usual C, which is 2.69 Å away."]}, "run_times": ["a search for a fragment's poses with the learned potential PET-MAD (110 atoms): 1,360 s on 16 vCPUs (AMD EPYC).", "a search for a step's saddles with the learned potential PET-MAD, 2 runs (111 atoms): 3,205 to 8,505 s each on 16 vCPUs (AMD EPYC, Intel Xeon).", "rev-vdW-DF2 search for a saddle and its ends in our DFT code, with the learned potential PET-MAD choosing the steps, 2 runs (111 atoms): 4,371 to 6,762 s each on 16 vCPUs (AMD EPYC, Intel Xeon).", "rev-vdW-DF2 relaxation of a slab in our DFT code (96 atoms): 58 s on 16 vCPUs (AMD EPYC).", "rev-vdW-DF2 single point on a slab in our DFT code, with a search for lower electronic states, 3 runs (96 to 111 atoms): 37 to 673 s each on 16 vCPUs (AMD EPYC).", "r²SCAN+rVV10 single point on a slab in our DFT code, with a search for lower electronic states, 2 runs (96 to 111 atoms): 276 to 401 s each on 16 vCPUs (AMD EPYC).", "optB88-vdW single point on a slab in our DFT code, with a search for lower electronic states, 2 runs (96 to 111 atoms): 70 to 230 s each on 16 vCPUs (AMD EPYC, Intel Xeon).", "RPBE single point on a slab in our DFT code, with a search for lower electronic states, 2 runs (96 to 111 atoms): 52 to 147 s each on 16 vCPUs (AMD EPYC, Intel Xeon).", "searches for saddles and their ends with a learned potential, and not DFT (111 atoms): 24 s on one shared H100.", "rev-vdW-DF2 force constants of an adsorbate by finite differences in our DFT code, 3 runs (111 atoms): 1,063 to 2,007 s each on 16 vCPUs (AMD EPYC, Intel Xeon)."]}